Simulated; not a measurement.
{"formula": "CuSeO3", "space_group": "P2_1/c", "property": "effective masses", "method": {"name": "r²SCAN+rVV10 without spin–orbit coupling or phonons, as the bare bands' conductivity masses, averaged over each edge's carriers at 300 K", "program": "The DFT code and BoltzTraP2 26.3.1"}, "notes": ["A carrier's mass is the harmonic mean over directions.", "The distance to the next band is the least at one k-point, among the states within 0.1 eV of the edge.", "The moments are held in their order, which a real crystal may have lost at 300 K. Another order, even of nearly the same energy, can halve or double a heavy mass.", "Coordinates of k are in the reciprocal axes of the conventional cell.", "The remaining notes are on the crystal's structure and ground state.", "A crystal with this formula and space group has been made, but this one began from another, predicted structure, and needn't have the same arrangement of atoms.", "r²SCAN binds monovalent Cu in oxides too weakly against divalent Cu and the metal, by about 0.1 eV for each Cu atom in our test against measurement. So it makes Cu₂O unstable against CuO and Cu, though the real one is stable.", "Without a U, the gap in r²SCAN+rVV10 of a compound with moments on an open d shell can be several times too narrow.", "r²SCAN+rVV10 can choose the wrong magnetic order, or give one to a crystal that really has none."], "caution": "Some of these results are doubtful; see the notes after them.", "structure": {"cell": {"a": 5.333, "b": 8.785, "c": 7.47, "beta": 130.18}, "sites": [["Cu", "4e", 0.1134, 0.0174, 0.3609], ["Se", "4e", 0.3175, 0.7031, 0.611], ["O", "4e", 0.0547, 0.1388, 0.1251], ["O", "4e", 0.1971, 0.6096, 0.1124], ["O", "4e", 0.3648, 0.6321, 0.8443]], "relaxed_in": "r²SCAN+rVV10", "starting_structure": "a calculated one from the Alexandria database"}, "values": {"electron_mass_mₑ": 21, "electron_masses_by_direction_mₑ": {"along b": 14, "at 17° from c": 18, "at 17° from the normal to the bc plane": 50}, "electron_density_of_states_mass_mₑ": 25, "effective_density_of_conduction_states_at_300_K_per_cm3": 3.1e+21, "conduction_bottom_at": "near k = (0.5, 0.4, 0)", "distance_to_the_next_conduction_band_of_its_spin_eV": 0.0, "hole_mass_mₑ": 8.5, "hole_masses_by_direction_mₑ": {"along b": 7.2, "at 22° from the normal to the bc plane": 7.7, "along [10−1]": 12}, "hole_density_of_states_mass_mₑ": 9.1, "effective_density_of_valence_states_at_300_K_per_cm3": 6.9e+20, "valence_top_at": "zone-boundary point k = (0.5, 0, 0)", "distance_to_the_next_valence_band_of_its_spin_eV": 0.0}, "ground_state": {"method": "r²SCAN+rVV10", "program": "dft", "energy_above_hull_meV_per_atom": 18, "magnetic_order": "antiferromagnetic"}, "notes_on_the_results": {"notes": ["The conduction band comes within 0.02 eV of its bottom at a point near k = (0.1, 0, 0.24) too.", "HSE06 puts the conduction bottom at zone-boundary point k = (0.5, 0, 0), so the electrons' masses may differ from these.", "The gap of these bands, 1.59 eV, is well under HSE06's, 3.68, but HSE06 can overstate the gaps of such compounds, so either may be the nearer.", "A check of the slopes at some points suggests that the interpolation makes the electrons about 10% too heavy.", "The remaining notes are on the crystal's structure and ground state.", "The crystal's strongest bonds, judged by their lengths, formed layers before its relaxation, and now form a three-dimensional network.", "The crystal lies 18 meV per atom above another structure of this formula, one from the Materials Project in space group Pbca."], "on_the_method": {"known_error": "We have no test on magnets or on bands as narrow as its electrons' and holes', whose masses depend strongly on the functional, and whose real carriers often hop as small polarons."}}, "run_times": {"this_property": ["r²SCAN+rVV10 single point with band energies, 6 runs (20 atoms, 150 k-points, spin-polarised): from 46 s (bands at 2 k-points) to 4.2 min (bands at 320 k-points) on 16 vCPUs (Intel Xeon), summing to 14 min.", "BoltzTraP2, band interpolation and Boltzmann transport (20 atoms, 14 bands, 499 irreducible k-points): 11 s on 4 vCPUs (AMD EPYC).", "Together these used 3.7 vCPU-hours."]}}